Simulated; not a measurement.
{"formula": "RbK2MoS4", "space_group": "C2", "property": "magnetic ground state among collinear orders", "method": {"name": "r²SCAN+rVV10", "program": "dft", "known_error": "On metals with no moment on V to Ni or in an f shell in our tests, it told rightly whether a magnet has a net moment or is an antiferromagnet in 4 of 7, gave moments to 7 of 18 that have no magnetic order, and made weak magnets' moments several times too large. Its competing phases and elements may have used any of our builds. Put on one zero, their energies agreed within 0.13 meV per atom in nine of ten, but about one magnetic run in fifty ended in another state."}, "notes": ["The moments are spins alone, and a site's is that within a sphere whose radius is about 0.4 of its atom's shortest bond.", "The polarisation is averaged over about 0.1 eV.", "r²SCAN+rVV10 can give a metal moments that are too large, or that the real one lacks, and can choose the wrong order."], "caution": "Some of these results are doubtful; see the notes after them.", "values": {"magnetic_order": "ferromagnetic", "kind_of_order_is_decided_in_this_method": false, "net_moment_μB_per_formula_unit": 1.0, "magnetisation_T": 0.05, "site_moments_μB": {"Mo": 0.57}, "spin_polarisation_at_fermi_level_percent": 100, "whole_band_gap_of_the_insulating_spin_eV": 2.2, "list_of_orders_from_another_structure_or_filling": [{"order": "parallel spins", "energy_meV_per_magnetic_atom": 0}, {"order": "spins opposed in none of the Mo–Mo pairs at 6.32 Å and all at 7.11 Å", "energy_meV_per_magnetic_atom": 5.0}, {"order": "spins opposed in all of the Mo–Mo pairs at 6.32 Å and none at 7.11 Å", "energy_meV_per_magnetic_atom": 24}, {"order": "spins opposed in all of the Mo–Mo pairs at 6.32 Å and all at 7.11 Å", "energy_meV_per_magnetic_atom": 28}]}, "structure": {"cell": {"a": 10.013, "b": 7.721, "c": 7.682, "beta": 128.98}, "sites": [["Rb", "2a", 0, 0, 0], ["K", "2a", 0, 0.5038, 0], ["K", "2b", 0, 0.9362, 0.5], ["Mo", "2b", 0, 0.43, 0.5], ["S", "4c", 0.1567, 0.2705, 0.8175], ["S", "4c", 0.1757, 0.6007, 0.4921]], "relaxed_in": "r²SCAN+rVV10", "starting_structure": "a calculated one from the Alexandria database"}, "ground_state": {"method": "r²SCAN+rVV10", "program": "dft", "energy_above_hull_meV_per_atom": 36}, "notes_on_the_results": {"notes": ["By their coarse meshes of k-points, the list's energies can be several meV off.", "The runs in the list of orders had another structure, spin state or filling of the orbitals than the ground state, so their energies don't measure the coupling of its spins.", "The crystal's relaxation moved far from the starting structure.", "The crystal's relaxation began in space group I-4 with 8 atoms in the primitive cell, and didn't keep that symmetry.", "The magnetic order is undecided, since the lowest states are too close to rank with confidence. One of them has opposed spins and no net moment, and the values are for another.", "This is the lowest state found from ten collinear starts. The list's distances and energies, per Mo, are from rougher runs with fewer k-points, on one structure close to the final one. With the two compared states relaxed and with the full k-points, the best other state lies 3.7 meV per Mo higher.", "The starting structure's symmetry leaves electrons in a partly filled degenerate level, so strains that split it were tried too, and led to this state.", "Parallel spins gain 558 meV per Mo on leaving the crystal's symmetry, under which the electrons share a degenerate level's orbitals equally. That comes from filling some of those orbitals rather than others, together with the distortion, and mostly from the filling if the atoms hardly move.", "It is a half-metal, with its gap in the minority spin."]}}